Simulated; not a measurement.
{"formula": "CsRb2InAs2", "space_group": "Ibam", "property": "electric field gradients and quadrupole couplings", "method": {"name": "r²SCAN+rVV10", "program": "dft", "known_error": "In our tests on 74 crystals, 83 quadrupole couplings of various elements lay typically 10% from the measured ones, and within 25% four times in five, though small ones can be far off."}, "notes": ["The gradients are for atoms at rest. Vzz is the tensor's principal value of largest size. A coupling is the size of eQVzz/h, for the isotope's tabulated quadrupole moment Q (Stone, IAEA, INDC(NDS)-0833, 2021).", "Spin–orbit coupling is left out, which can move the gradients at and beside In. In our tests it moved some heavy elements' by next to nothing, and Bi's in Bi₂Se₃ by over half."], "caution": "Some of these results are doubtful; see the notes after them.", "values": {"sites": {"Cs": {"Vzz_1e21_V_per_m2": -16.3, "asymmetry": 0.22, "isotope": "133Cs", "quadrupole_coupling_size_MHz": 1.36, "highest_NQR_line_MHz": 0.289}, "Rb": {"Vzz_1e21_V_per_m2": -6.78, "asymmetry": 0.57, "isotope": "87Rb", "quadrupole_coupling_size_MHz": 21.9, "highest_NQR_line_MHz": 11.5}, "In": {"Vzz_1e21_V_per_m2": -1.03, "asymmetry": 0.89, "isotope": "115In", "quadrupole_coupling_size_MHz": 19.3, "highest_NQR_line_MHz": 3.0}, "As": {"Vzz_1e21_V_per_m2": -16.0, "asymmetry": 0.21, "Vzz_axis": "at 86° to its shortest bond (to In)", "isotope": "75As", "quadrupole_coupling_size_MHz": 120, "highest_NQR_line_MHz": 60.4}}}, "structure": {"cell": {"a": 8.526, "b": 14.829, "c": 7.155}, "sites": [["Cs", "4a", 0, 0, 0.25], ["Rb", "8j", 0.2002, 0.3212, 0], ["In", "4b", 0.5, 0, 0.25], ["As", "8j", 0.1754, 0.5962, 0]], "relaxed_in": "r²SCAN+rVV10", "starting_structure": "a calculated one from the Alexandria database"}, "ground_state": {"method": "r²SCAN+rVV10", "program": "dft", "energy_above_hull_meV_per_atom": 27, "magnetic_order": "none"}, "notes_on_the_results": {"notes": ["By Löwdin's projections, As's p orbital along the axis of Vzz holds 1.56 electrons, and the two across it 1.28 each on average. These counts move charge from anions to cations, so they compare only between sites with like neighbours, and to about 0.03 electron. In our tests such counts followed large changes of a gradient, but not always those of about 10%.", "Where the asymmetry is near 1, Vzz's sign and axis say little.", "The remaining notes are on the crystal's structure and ground state.", "At its size, the gap in r²SCAN+rVV10 is typically 20 to 40% too narrow, by our tests, and can be under half the real one."]}, "run_times": {"this_property": ["r²SCAN+rVV10 single point with electric field gradients (12 atoms, 96 k-points): 40 s on 4 vCPUs (Intel Xeon).", "r²SCAN+rVV10 single point (12 atoms, 96 k-points): 58 s on 4 vCPUs (Intel Xeon).", "Together these used 6.5 vCPU-minutes."]}}